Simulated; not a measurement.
{"formula": "NdNi4Cd", "space_group": "F-43m", "property": "surface energy and work function", "of": {"face": "(3 1 1)", "terminations": ["Ni, with Nd at 0.80 Å beneath it as cut", "Cd, with 3 Ni at 0.27 Å beneath it as cut"]}, "method": {"name": "r²SCAN on a slab", "program": "our DFT code", "known_error": "In our r²SCAN tests on four faces of Fe and Ni, work functions were 0.25 to 1.0 eV too low, and Fe's mean surface energy matched measurement; other magnets' are untested."}, "notes": ["The slab was started in the crystal's magnetic order, and no other was tried at the face.", "The surface stress is rough: in our test on one face of a metal, it went from 0.8 to 1.9 N/m with the mesh and the thickness.", "The cut breaks 19.3 Nd–Ni (2.93 Å), 16.9 Ni–Cd (2.92 Å), 16.9 Ni–Ni (2.46 to 2.53 Å) and 7.3 Nd–Cd (3.06 Å) bonds per nm², for the two new faces together.", "The slab's two sides differ, so its energy and stress are their means, and any pair of numbers is in the order of the terminations.", "The slab is bare and stoichiometric. A learned potential (PET-OMat) chose its cut and starting positions, from which r²SCAN relaxed it, with its middle held. A reconstruction may have been missed, and no other thickness was tried.", "The remaining notes are on the crystal's structure and ground state.", "Nd is calculated as trivalent, with its 4f electrons held in the core, so their moment and levels are left out. Its PAW file is pslibrary's, regenerated with an added f projector that was set by agreement with VASP."], "caution": "The crystal's structure or ground state is in some doubt; see the notes after the results.", "structure": {"cell": {"a": 7.064}, "sites": [["Nd", "4a", 0, 0, 0], ["Ni", "16e", 0.6233, 0.6233, 0.6233], ["Cd", "4c", 0.25, 0.25, 0.25]], "relaxed_in": "r²SCAN", "starting_structure": "a calculated one from the Materials Project", "slab": {"atoms": 30, "thickness_A": 10.6, "surface_cell": {"a": 4.99, "b": 8.65, "gamma": 106.8}}}, "values": {"mean_surface_energy_J_per_m2": 1.63, "work_function_eV": [3.51, 3.77], "mean_tensile_surface_stress_averaged_over_directions_N_per_m": 1.9, "outer_atoms_move_out_from_slab_middle_A": [{"Ni": -0.26}, {"Cd": 0.07}]}, "ground_state": {"method": "r²SCAN", "program": "our DFT code", "energy_above_hull_meV_per_atom": 2, "magnetic_order_without_4f_moments": "ferromagnetic"}, "notes_on_the_results": {"notes": ["Another cut of this face gives 1.66 J/m², as the mean of its two sides.", "The remaining notes are on the crystal's structure and ground state.", "DFT often gives a metal weak moments, outside its 4f shells, that the real one lacks, so this one's may not be real. In the real crystal, ordered 4f spins can induce such weak moments, and set their order."]}, "run_times": {"this_property": ["The learned potential PET-OMat, first guess at the structure, which DFT may not use (6 atoms): 7 s on 4 vCPUs (Intel Xeon).", "The learned potential PET-OMat, screening and relaxations of candidate slabs, 3 runs (at most 96 atoms): from 32 s (1 face) to 1.9 min (7 faces) on 16 vCPUs, summing to 3.1 min.", "Our DFT code, r²SCAN relaxation in a fixed cell, 7 runs (spin-polarised, cell with vacuum, 4 steps): from 45 s (18 atoms, 64 k-points) to 10 min (60 atoms, 20 k-points) on 16 vCPUs, summing to 25 min.", "Our DFT code, r²SCAN single point, 11 runs (spin-polarised): from 28 s (18 atoms, 121 k-points, cell with vacuum) to 13 min (60 atoms, 42 k-points, cell with vacuum) on 16 vCPUs, summing to 55 min.", "Our DFT code, r²SCAN single point, 2 runs (6 atoms, spin-polarised): 3.5 min (2,299 k-points) and 4.0 min (1,936 k-points) on 4 vCPUs (Intel Xeon).", "Together these used 23 vCPU-hours.", "These runs were for 7 cuts of its faces together."]}}